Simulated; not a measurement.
{"formula": "HfI4", "space_group": "C2/c", "property": "point defect", "of": {"defect": "I vacancy", "site": ["I", "8f", 0.0535, 0.3658, 0.115]}, "method": {"name": "HSE06 supercell at one k-point, with the atoms held where r²SCAN+rVV10 left them after a search in PBEsol, and corrected for its size", "program": "VASP 6.6.1, with our DFT code for the band gap and the permittivities, and pydefect 0.10.1 for the correction", "known_error": "Seven anion vacancies' levels were 0.5 eV from measured ones on average."}, "notes": ["The remaining notes are on the crystal's structure and ground state.", "The gap of a halide in r²SCAN+rVV10 is typically 25 to 35% too narrow, by our tests.", "With spin–orbit coupling a gap in r²SCAN+rVV10 is usually too narrow, so it needn't be nearer the real one than the gap without."], "caution": "Some of these results are doubtful; see the notes after them.", "values": {"host_band_gap_eV": 2.86, "stable_charges": [1, 0, -1], "transition_levels": [{"charges": "+1/0", "above_valence_band_eV": 1.91, "below_conduction_band_eV": 0.96}, {"charges": "0/-1", "above_valence_band_eV": 2.62, "below_conduction_band_eV": 0.24}]}, "structure": {"cell": {"a": 11.801, "b": 11.813, "c": 12.918, "beta": 116.36}, "sites": [["Hf", "8f", 0.0772, 0.1385, 0.1248], ["I", "8f", 0.0535, 0.3658, 0.115], ["I", "8f", 0.0633, 0.1161, 0.6201], ["I", "8f", 0.1742, 0.1172, 0.37], ["I", "8f", 0.1898, 0.3759, 0.8645]], "relaxed_in": "r²SCAN+rVV10", "starting_structure": "a measured one from the Crystallography Open Database"}, "ground_state": {"method": "r²SCAN+rVV10", "program": "our DFT code", "energy_above_hull_meV_per_atom": 0, "magnetic_order": "none"}, "notes_on_the_results": {"notes": ["Charges from +1 to −1 were calculated, in a supercell of 60 atoms whose images lie 11.8 Å apart. There, at one mean-value k-point, away from Γ, VASP relaxed seven defect structures with PBEsol, and then, with r²SCAN+rVV10, the best at each charge that the defect held. A relaxation stops, often at its first step in the second functional, once it is predicted to gain under 4 meV more in the first or 8 meV in the second, and that gain is counted. One that runs out of steps may have up to 50 meV left. The size correction (after Kumagai and Oba) uses a static permittivity of 5.5 to 9.0 by axis. Of three sites it is on the one that is lowest at a charge of +1, by 0.44 and 0.46 eV in PBEsol. Its other charges were started only there, and on another site its levels may differ. Of the four sites that I has, only three were calculated.", "VASP then ran HSE06 on three of the defect's structures and on the perfect cell, with the atoms held. Those are the states that were stable in r²SCAN or might become so, and the hybrid hasn't tested any other charge. The valence-band top is the perfect cell's highest level, moved by r²SCAN's step from its k-point to the true top, and the gap of 2.9 eV is HSE06's by our DFT code. These values leave out spin–orbit coupling, which narrows the ground state's gap by 0.28 eV.", "As the Fermi level rises through the gap, the defect's charge goes from +1 to 0, then −1. (+1/0) lies 1.91 eV above the valence-band top and 0.96 eV below the conduction-band bottom. (0/−1) lies 2.62 eV above the valence-band top and 0.24 eV below the conduction-band bottom.", "Counting from the valence-band top, the study from r²SCAN+rVV10's energies, in the same gap, has (+1/0) at 1.89 eV; (0/−1) at 2.61 eV.", "At a charge of +1, its nearest Hf (at first 2.70 Å away) moves about 0.65 Å outwards. At a charge of 0, with one unpaired electron and 89% of the atoms' spin on two Hf, its nearest Hf (at first 2.70 Å away) moves about 0.75 Å outwards. At a charge of −1, its nearest Hf (at first 2.70 Å away) moves about 0.8 Å outwards.", "HSE06 often makes so wide a gap too narrow, by a few tenths of an eV or, in the widest, by over 2 eV, so levels may lie further from one edge or both than is given, and one just inside the true gap may be missed.", "The remaining notes are on the crystal's structure and ground state.", "The ground state's band edges weren't searched for again with spin–orbit coupling, so its gap with that may be too wide."]}, "run_times": {"this_property": ["Our DFT code, r²SCAN single point (20 atoms, 12 k-points): 16 s on 4 vCPUs (AMD EPYC).", "Our DFT code, r²SCAN single point (20 atoms, 75 k-points): 20 s on 16 vCPUs (AMD EPYC).", "Our DFT code, r²SCAN single point with band energies, 2 runs (20 atoms): 16 s (30 k-points, bands at 4 k-points) and 37 s (12 k-points, bands at 42 k-points) on 16 vCPUs.", "Our DFT code, r²SCAN single point with band energies (20 atoms, 12 k-points, bands at 5 k-points): 25 s on 4 vCPUs (AMD EPYC).", "Our DFT code, HSE06 single point with band energies (20 atoms, 12 k-points, bands at 1 k-point): 6.4 min on 32 vCPUs (Intel Xeon).", "Our DFT code, r²SCAN DFPT Γ-point phonons, permittivity and Born charges with their ground state (20 atoms, 24 k-points, further k-points of its own for the field's response): 4.4 min on 16 vCPUs (Intel Xeon).", "pydefect, finite-size charge corrections, 8 runs: 2 to 4 s each on 4 vCPUs, summing to 23 s.", "Its runs, timed or not, include those on the perfect crystal, and the semilocal search for the defect's structures."]}}